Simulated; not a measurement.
{"formula": "NbWB2", "space_group": "Amm2", "property": "plasma frequency and Fermi velocity", "method": {"name": "r²SCAN", "program": "The DFT code and BoltzTraP2 26.3.1", "known_error": "In our tests on 28 metals, its plasma frequencies missed the measured ones by 13% in the median and were mostly too high, most of all in the magnets Fe and FeSn, at 1.7 and 2.6 times the measured."}, "notes": ["BoltzTraP2 interpolated the bands from 713 irreducible k-points. The sums over the Fermi surface are at 300 K, without spin–orbit coupling. The plasma frequency is Drude's, unscreened. All electrons are taken to have one mean free path λ, which isn't calculated. Correlations that make electrons heavier are left out."], "structure": {"cell": {"a": 3.125, "b": 3.229, "c": 8.585}, "sites": [["Nb", "2a", 0, 0, 0], ["W", "2b", 0.5, 0, 0.29], ["B", "2a", 0, 0, 0.7076], ["B", "2b", 0.5, 0, 0.5885]], "relaxed_in": "r²SCAN", "starting_structure": "a calculated one from the Materials Project"}, "values": {"plasma_frequency_eV": 6.22, "rms_fermi_velocity_1e5_m_per_s": 6.63, "resistivity_times_mean_free_path_1e-16_ohm_m2": 9.17, "lowest_plasma_frequency_eV": 5.5, "highest_plasma_frequency_eV": 6.63, "resistivity_times_mean_free_path_along_best_axis_1e-16_ohm_m2": 8.21, "resistivity_times_mean_free_path_along_worst_axis_1e-16_ohm_m2": 11.8}, "ground_state": {"method": "r²SCAN", "program": "dft", "energy_above_hull_meV_per_atom": 0, "magnetic_order": "none"}, "notes_on_the_results": {"notes": ["The plasma frequency is 6.63 eV along c, 6.47 along a and 5.50 along b, with a root mean square of 6.22. On their own k-mesh, these sums have 0.36 states per eV and atom at the Fermi level.", "The resistivity times λ is 8.21 × 10⁻¹⁶ Ω m² along a, 8.31 along c and 11.8 along b, with a harmonic mean of 9.17."]}, "run_times": {"this_property": ["r²SCAN single point with band energies, 3 runs (4 atoms, 972 k-points): from 14 s (bands at 288 k-points) to 23 s (bands at 713 k-points) on 4 vCPUs (AMD EPYC), summing to 54 s.", "BoltzTraP2, band interpolation and Boltzmann transport, 2 runs (4 atoms, 4 bands): 11 s (288 irreducible k-points) and 12 s (713 irreducible k-points) on 4 vCPUs (AMD EPYC).", "Together these used 5.1 vCPU-minutes."]}}